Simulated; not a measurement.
{"formula": "SrSc2F8", "space_group": "C2/m", "property": "phonon spectrum", "method": {"name": "harmonic phonons by finite displacements in r²SCAN", "program": "The DFT code for the forces and phonopy 4.13 for the interpolation, with our own scripts for the force constants and sums", "known_error": "In our tests of r²SCAN on insulators without moments, the highest optical frequency at Γ, without any longitudinal shift, was typically 1.3% from the measured one (91 crystals) and the entropy at 298 K 1.2% (62), with nine in ten within about 6 and 4%, but one soft polar mode was 30% too low."}, "notes": ["The force constants are from frozen waves at 9 distinct wavevectors, on a superlattice that is at least 13 Å across.", "The LO–TO splitting is from Born charges and ε∞ found by perturbation theory with r²SCAN.", "The optical frequencies at Γ are without the shift of the longitudinal modes.", "The sums over the modes are given whether or not the crystal survives to each temperature, and leave out anharmonicity and thermal expansion.", "An instability between the calculated wavevectors could be missed, as could a weak one to a uniform strain.", "The Debye temperature is that of a Debye spectrum with the same mean frequency, and can lie far from the usual one, which rests on the sound waves.", "The dispersion's lines are in the reciprocal axes of the conventional cell, and run from Γ up to the wave that doubles the primitive cell. A point with * is interpolated, which is least sure for the lowest branches, and can make a real mode imaginary. At ζ = 0 the longitudinal modes have their shift for that direction.", "Wavevectors q are in the reciprocal axes of the conventional cell. After ≡ comes the shortest equivalent one.", "The remaining notes are on the crystal's structure and ground state.", "The gap of a halide in r²SCAN is typically 25 to 35% too narrow, by our tests."], "structure": {"cell": {"a": 6.547, "b": 9.784, "c": 4.026, "beta": 100.07}, "sites": [["Sr", "2a", 0, 0, 0], ["Sc", "4h", 0, 0.3237, 0.5], ["F", "4g", 0, 0.2593, 0], ["F", "4i", 0.3928, 0, 0.2216], ["F", "8j", 0.1894, 0.1388, 0.5674]], "relaxed_in": "r²SCAN", "starting_structure": "a calculated one from the Alexandria database"}, "values": {"has_imaginary_modes": false, "highest_frequency_cm-1": 574, "optical_frequencies_at_gamma_cm-1": [92, 104, 137, 166, 172, 182, 206, 213, 217, 223, 251, 261, 266, 296, 299, 315, 321, 322, 349, 356, 357, 369, 369, 371, 409, 415, 415, 450, 474, 494], "highest_longitudinal_frequency_at_gamma_cm-1": 574, "frequencies_at_zone_boundary_cm-1": {"q = (1, 0, 1/2) ≡ (0, 1, 1/2)": [63, 101, 111, 124, 125, 134, 149, 175, 190, 206, 214, 222, 233, 243, 255, 256, 308, 313, 325, 341, 356, 363, 365, 377, 380, 405, 407, 407, 424, 441, 452, 499, 524], "q = (1, 0, 0) ≡ (0, 1, 0)": [69, 73, 82, 101, 114, 138, 153, 177, 190, 199, 221, 224, 233, 239, 247, 255, 270, 289, 295, 305, 338, 346, 355, 378, 392, 413, 415, 415, 418, 437, 494, 500, 528], "q = (1/2, 1/2, 0)": [74, 95, 106, 118, 123, 132, 141, 166, 182, 194, 218, 222, 244, 249, 264, 269, 281, 292, 297, 298, 328, 341, 358, 380, 397, 399, 409, 419, 438, 456, 457, 483, 546], "q = (1/2, 1/2, 1/2)": [86, 106, 115, 119, 128, 153, 168, 171, 197, 207, 220, 224, 238, 247, 264, 281, 282, 305, 314, 323, 336, 340, 369, 376, 384, 402, 409, 423, 434, 437, 460, 512, 520], "q = (0, 0, 1/2)": [98, 103, 110, 118, 135, 135, 172, 173, 211, 217, 218, 227, 260, 263, 282, 285, 286, 293, 298, 311, 312, 349, 352, 366, 371, 376, 395, 426, 430, 450, 485, 496, 523]}, "dispersion_cm-1": {"(ζ, 0, 0)": {"ζ = 0": [0, 0, 0, 92, 104, 159, 166, 173, 187, 206, 213, 223, 235, 251, 261, 268, 296, 312, 315, 321, 349, 356, 357, 366, 369, 371, 409, 415, 415, 450, 474, 494, 542], "ζ = 1/2*": [61, 72, 108, 115, 125, 134, 157, 167, 179, 201, 205, 232, 234, 262, 264, 265, 286, 288, 293, 307, 326, 344, 353, 376, 390, 401, 411, 418, 439, 448, 465, 496, 537], "ζ = 1": [69, 73, 82, 101, 114, 138, 153, 177, 190, 199, 221, 224, 233, 239, 247, 255, 270, 289, 295, 305, 338, 346, 355, 378, 392, 413, 415, 415, 418, 437, 494, 500, 528]}, "(0, ζ, 0)": {"ζ = 0": [0, 0, 0, 92, 104, 137, 173, 182, 191, 206, 217, 217, 223, 251, 261, 266, 296, 299, 321, 322, 349, 356, 357, 369, 369, 370, 409, 415, 415, 450, 474, 479, 560], "ζ = 1/2*": [28, 53, 93, 113, 118, 124, 155, 162, 194, 202, 210, 220, 227, 247, 260, 268, 282, 283, 301, 321, 342, 350, 351, 380, 383, 400, 404, 417, 422, 442, 477, 491, 547], "ζ = 1": [69, 73, 82, 101, 114, 138, 153, 177, 190, 199, 221, 224, 233, 239, 247, 255, 270, 289, 295, 305, 338, 346, 355, 378, 392, 413, 415, 415, 418, 437, 494, 500, 528]}, "(0, 0, ζ)": {"ζ = 0": [0, 0, 0, 104, 112, 145, 166, 173, 186, 206, 213, 217, 223, 251, 261, 276, 296, 309, 315, 321, 349, 355, 356, 357, 369, 371, 389, 409, 415, 450, 474, 494, 567], "ζ = 1/4*": [63, 70, 108, 113, 135, 157, 162, 179, 185, 199, 212, 227, 239, 261, 269, 271, 299, 302, 309, 311, 336, 336, 359, 365, 376, 384, 394, 400, 415, 447, 469, 516, 551], "ζ = 1/2": [98, 103, 110, 118, 135, 135, 172, 173, 211, 217, 218, 227, 260, 263, 282, 285, 286, 293, 298, 311, 312, 349, 352, 366, 371, 376, 395, 426, 430, 450, 485, 496, 523]}}, "density_of_states": {"bin_width_cm-1": 40, "percent_of_modes": [0, 2, 10, 8, 9, 10, 10, 10, 10, 11, 9, 5, 3, 3, 0]}, "mean_frequency_cm-1": 286, "mean_frequency_by_element_cm-1": {"Sr": 124, "Sc": 291, "F": 305}, "debye_temperature_of_the_mean_frequency_K": 549, "widest_gap_cm-1": 0, "zero_point_energy_meV_per_atom": 53.2, "vibrational_free_energy_meV_per_atom": {"50 K": 53, "100 K": 51, "200 K": 41, "298 K": 23, "600 K": -73, "1000 K": -258}, "vibrational_entropy_J_per_K_mol_atoms": {"50 K": 1.2, "100 K": 5.1, "200 K": 14.3, "298 K": 22.0, "600 K": 37.9, "1000 K": 50.3}, "isochoric_heat_capacity_J_per_K_mol_atoms": {"50 K": 2.9, "100 K": 9.0, "200 K": 17.5, "298 K": 21.0, "600 K": 23.8, "1000 K": 24.5}, "isochoric_specific_heat_at_298_K_J_per_g_K": 0.699, "mean_on_site_force_constant_N_per_m": {"Sr": 97, "Sc": 260, "F": 120}, "rms_displacement_along_one_axis_at_298_K_Å": {"Sr": 0.092, "Sc": 0.072, "F": 0.098}, "rms_displacement_along_one_axis_at_0_K_Å": {"Sr": 0.042, "Sc": 0.041, "F": 0.06}, "rms_displacement_by_axis_at_298_K_Å": {"Sr": {"a": 0.094, "b": 0.083, "c": 0.098}, "Sc": {"a": 0.071, "b": 0.073, "c": 0.068}, "F": {"a": 0.101, "b": 0.092, "c": 0.099}}}, "ground_state": {"method": "r²SCAN", "program": "dft", "energy_above_hull_meV_per_atom": 13, "magnetic_order": "none"}, "notes_on_the_results": {"notes": ["The zone's boundary is listed only where a wave doubles the cell. The softest mode there has 88% of its kinetic energy on F and 12% on Sr. F moves furthest.", "The spectrum has no gap wider than 6 cm⁻¹."]}, "run_times": {"this_property": ["r²SCAN single point, 23 runs (11 atoms, 128 k-points): 11 to 19 s each on 4 vCPUs (AMD EPYC), summing to 6.5 min.", "r²SCAN single point, 102 runs: from 9 s (22 atoms, 64 k-points) to 30 s (44 atoms, 32 k-points) on 16 vCPUs, summing to 28 min.", "r²SCAN DFPT permittivity and Born charges with their ground state (11 atoms, 80 k-points, further k-points of its own for the field's response): 9 s on 16 vCPUs (AMD EPYC).", "phonopy, phonon spectrum and thermal properties from given force constants (11 atoms): 4 s on 4 vCPUs (AMD EPYC).", "phonopy, phonon density of states from given force constants (11 atoms): 3 s on 4 vCPUs (AMD EPYC).", "phonopy, phonon dispersion from given force constants (11 atoms): 2 s on 4 vCPUs (AMD EPYC).", "Together these used 7.9 vCPU-hours."]}}